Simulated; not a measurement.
{"formula": "SrCaPt2Zn", "space_group": "Imm2", "property": "Bader charges", "method": {"name": "r²SCAN, with Bader's analysis of the density", "program": "our DFT code", "known_error": "In our tests on over 100 crystals, our DFT code's and VASP's mean charges of an element differed by 0.01 e in the median, and by about 0.3 e at most, in perchlorates, where our DFT code's match a calculation with all the electrons."}, "notes": ["A Bader charge is not an oxidation state: in a salt it's usually smaller, and in an alloy it also counts how the atoms share the space.", "Our own script averages the atoms' charges, and gives any maximum of the density on a bond between two like atoms of a non-metal or metalloid to those atoms.", "Electrons between the atoms, as in an electride, count as an atom's unless the density has a maximum there.", "The values leave out spin–orbit coupling."], "structure": {"cell": {"a": 4.292, "b": 5.716, "c": 9.025}, "sites": [["Sr", "2a", 0, 0, 0], ["Ca", "2a", 0, 0, 0.3917], ["Pt", "4d", 0, 0.2553, 0.6986], ["Zn", "2b", 0, 0.5, 0.1967]], "relaxed_in": "r²SCAN", "starting_structure": "a calculated one from the Open Quantum Materials Database"}, "values": {"mean_charges_e": {"Sr": 1.32, "Ca": 1.38, "Pt": -1.39, "Zn": 0.07}, "mean_basin_volumes_Å3": {"Sr": 18.5, "Ca": 14.5, "Pt": 29.4, "Zn": 18.8}}, "ground_state": {"method": "r²SCAN", "program": "our DFT code", "energy_above_hull_meV_per_atom": 11, "magnetic_order": "none"}, "run_times": {"this_property": ["Our DFT code, r²SCAN single point with Bader charges (5 atoms, 864 k-points): 34 s on 4 vCPUs (AMD EPYC)."]}}